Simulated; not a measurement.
{"formula": "CsGeNbS5", "space_group": "P-1", "property": "refractive index and optical absorption", "method": {"name": "r²SCAN+rVV10 by independent particles, moved to HSE06's gap, without excitons, local fields, phonons or spin–orbit coupling", "program": "dft", "known_error": "In our tests on 54 crystals with direct gaps over 1.2 eV, it missed the refractive index measured below the gap by 3% on average, while Abbe numbers were about a quarter too high, and absorption near the edge was often only half the measured."}, "notes": ["The onsets share the error of HSE06's gap. In our tests on 150 semiconductors to which it gave 1 to 4 eV, HSE06 missed the measured gap by 0.3 eV on average, and was up to about 1 eV too narrow in ionic ones.", "The remaining notes are on the crystal's structure and ground state.", "The gap in r²SCAN+rVV10 is typically 20 to 30% too narrow, by our tests."], "caution": "Some of these results are doubtful; see the notes after them.", "structure": {"cell": {"a": 7.098, "b": 7.196, "c": 9.173, "alpha": 69.38, "beta": 77.68, "gamma": 73.93}, "sites": [["Cs", "2i", 0.089, 0.3675, 0.319], ["Ge", "2i", 0.4795, 0.7039, 0.3752], ["Nb", "2i", 0.2642, 0.9592, 0.9939], ["S", "2i", 0.0674, 0.7727, 0.9663], ["S", "2i", 0.1949, 0.8717, 0.29], ["S", "2i", 0.2801, 0.1331, 0.7043], ["S", "2i", 0.4289, 0.6153, 0.6404], ["S", "2i", 0.4261, 0.2467, 0.9972]], "relaxed_in": "r²SCAN+rVV10", "starting_structure": "a calculated one from the Open Quantum Materials Database"}, "values": {"refractive_index_at_long_wavelengths": 2.66, "electronic_permittivity": 7.09, "refractive_index_at_589_nm": 2.89, "refractive_index_at_589_nm_by_polarisation": {"at 53° from c": 2.55, "at 30° from b": 2.83, "at 37° from c": 3.24}, "birefringence_at_long_wavelengths": 0.704, "birefringence_at_589_nm": 0.69, "abbe_number": null, "onset_of_direct_absorption_at_1_per_μm_eV": 1.64, "onset_above_band_gap_eV": 0.0, "onset_of_direct_absorption_at_10_per_μm_eV": 1.83, "direct_absorption_at_589_nm_per_μm": 11, "efficiency_of_an_ideal_solar_cell_0.5_μm_thick_by_direct_absorption_percent": 29.7}, "ground_state": {"method": "r²SCAN+rVV10", "program": "dft", "energy_above_hull_meV_per_atom": 10, "magnetic_order": "none"}, "notes_on_the_results": {"notes": ["Every transition is moved up by 0.45 eV, which makes the least direct gap 1.64 eV, as in HSE06. That is also its band gap.", "The transition across r²SCAN+rVV10's least direct gap, at Γ, is allowed: its Kane energy 2|p|²/m is 1.08 eV, as a mean over polarisations.", "Some polarisation reaches 1 per μm at 1.64 eV, and at 2.07 eV all of them do, a spread of 0.43 eV. The first polarisation lies at 11° from a and the last at 26° from b, 84° apart.", "Up to 9 eV, the mean ε₂, smoothed by 0.1 eV, has peaks of 3.6 at 1.9 eV, 8.0 at 2.8 eV, 6.0 at 5.6 eV and 6.7 at 7.9 eV.", "Light of 589 nm lies above the direct gap, so the index there is the real part of a complex one, which we haven't tested and which can change fast with the wavelength. The mean index rises by 0.1208 from 656 to 486 nm, for an Abbe number of 15.6, which doesn't count, since the crystal absorbs at or near those wavelengths.", "Sunlight (AM1.5G) offers 24.5 mA/cm² above the band gap of 1.64 eV, of which a film 500 nm thick on a mirror, with no reflection at its front, absorbs 24.1. With only the radiative loss of a perfect absorber with that gap, a film's efficiency would be 29.7%."]}, "run_times": {"this_property": ["HSE06 single point with band energies (16 atoms, 48 k-points, bands at 6 k-points): 35 s on 32 vCPUs (Intel Xeon).", "r²SCAN+rVV10 single point with independent-particle optics (16 atoms, 48 k-points, 152 bands, k·p interpolation between the k-points): 25 s on 16 vCPUs (AMD EPYC).", "r²SCAN+rVV10 single point with independent-particle optics (16 atoms, 48 k-points, 1 k-point for the optics, 35 empty bands): 25 s on 16 vCPUs (Intel Xeon).", "Together these used 32 vCPU-minutes."]}}